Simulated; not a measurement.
{"formula": "SrLa3Ti4O12", "space_group": "P1", "property": "electric field gradients and quadrupole couplings", "method": {"name": "r²SCAN+U (U = 1.4 eV on Ti)", "program": "dft", "known_error": "In our tests on 74 crystals, none a known magnet or with a U, 83 quadrupole couplings lay typically 10% from the measured ones, but small ones can be far off, and in four salts with nearly degenerate d orbitals Fe's Mössbauer splittings were mostly 1.6 to 3 times too large."}, "notes": ["The gradients are for atoms at rest. Vzz is the tensor's principal value of largest size. A coupling is the size of eQVzz/h, for the isotope's tabulated quadrupole moment Q (Stone, IAEA, INDC(NDS)-0833, 2021). A site's number counts its element's sites in the structure's order.", "The gradients are those of the magnetic state, whose order, uneven filling of the orbitals or slight distortion can give a site a gradient or an asymmetry that the structure's symmetry forbids. Where it makes a site's atoms differ, the largest is given. An NQR line leaves out the hyperfine field of that order, which would split it.", "The remaining notes are on the crystal's structure and ground state.", "r²SCAN+U can choose the wrong magnetic order, or give one to a crystal that really has none.", "A U can give moments to a compound with one d electron that really has none, as it does the metal SrVO₃, and VO₂, whose ions really pair.", "With a U, an order of the d orbitals can distort a crystal far more than it really does."], "caution": "Some of these results are doubtful; see the notes after them.", "values": {"sites": {"Sr": {"Vzz_1e21_V_per_m2": -4.71, "asymmetry": 0.45, "isotope": "87Sr", "quadrupole_coupling_size_MHz": 34.7, "highest_NQR_line_MHz": 5.69}, "La1": {"Vzz_1e21_V_per_m2": -10.0, "asymmetry": 0.79, "Vzz_axis": "at 42° to its shortest bond (to O)", "isotope": "139La", "quadrupole_coupling_size_MHz": 49.9, "highest_NQR_line_MHz": 9.98}, "La2": {"Vzz_1e21_V_per_m2": -9.59, "asymmetry": 0.73, "Vzz_axis": "at 44° to its shortest bond (to O)", "isotope": "139La", "quadrupole_coupling_size_MHz": 47.8, "highest_NQR_line_MHz": 9.66}, "La3": {"Vzz_1e21_V_per_m2": -11.1, "asymmetry": 0.45, "Vzz_axis": "at 39° to its shortest bond (to O)", "isotope": "139La", "quadrupole_coupling_size_MHz": 55.4, "highest_NQR_line_MHz": 11.6}, "Ti1": {"Vzz_1e21_V_per_m2": 5.02, "asymmetry": 0.66, "isotope": "49Ti", "quadrupole_coupling_size_MHz": 30.0, "highest_NQR_line_MHz": 6.13}, "Ti2": {"Vzz_1e21_V_per_m2": 3.21, "asymmetry": 0.13, "isotope": "49Ti", "quadrupole_coupling_size_MHz": 19.2, "highest_NQR_line_MHz": 4.1}, "Ti3": {"Vzz_1e21_V_per_m2": 3.77, "asymmetry": 0.66, "isotope": "49Ti", "quadrupole_coupling_size_MHz": 22.5, "highest_NQR_line_MHz": 4.6}, "Ti4": {"Vzz_1e21_V_per_m2": 0.83, "asymmetry": 0.87, "isotope": "49Ti", "quadrupole_coupling_size_MHz": 4.97, "highest_NQR_line_MHz": 0.979}, "O1": {"Vzz_1e21_V_per_m2": -1.0, "asymmetry": 0.77, "isotope": "17O", "quadrupole_coupling_size_MHz": 0.619, "highest_NQR_line_MHz": 0.17}, "O2": {"Vzz_1e21_V_per_m2": 1.25, "asymmetry": 0.68, "isotope": "17O", "quadrupole_coupling_size_MHz": 0.776, "highest_NQR_line_MHz": 0.216}, "O3": {"Vzz_1e21_V_per_m2": 1.45, "asymmetry": 0.63, "isotope": "17O", "quadrupole_coupling_size_MHz": 0.898, "highest_NQR_line_MHz": 0.253}, "O4": {"Vzz_1e21_V_per_m2": 0.91, "asymmetry": 0.86, "isotope": "17O", "quadrupole_coupling_size_MHz": 0.561, "highest_NQR_line_MHz": 0.152}, "O5": {"Vzz_1e21_V_per_m2": -0.67, "asymmetry": 0.8, "isotope": "17O", "quadrupole_coupling_size_MHz": 0.416, "highest_NQR_line_MHz": 0.114}, "O6": {"Vzz_1e21_V_per_m2": -0.93, "asymmetry": 0.33, "isotope": "17O", "quadrupole_coupling_size_MHz": 0.576, "highest_NQR_line_MHz": 0.169}, "O7": {"Vzz_1e21_V_per_m2": -1.47, "asymmetry": 0.51, "isotope": "17O", "quadrupole_coupling_size_MHz": 0.913, "highest_NQR_line_MHz": 0.262}, "O8": {"Vzz_1e21_V_per_m2": -1.89, "asymmetry": 0.38, "isotope": "17O", "quadrupole_coupling_size_MHz": 1.17, "highest_NQR_line_MHz": 0.341}, "O9": {"Vzz_1e21_V_per_m2": -1.68, "asymmetry": 0.28, "isotope": "17O", "quadrupole_coupling_size_MHz": 1.04, "highest_NQR_line_MHz": 0.307}, "O10": {"Vzz_1e21_V_per_m2": -1.39, "asymmetry": 0.43, "isotope": "17O", "quadrupole_coupling_size_MHz": 0.858, "highest_NQR_line_MHz": 0.249}, "O11": {"Vzz_1e21_V_per_m2": -1.67, "asymmetry": 0.27, "isotope": "17O", "quadrupole_coupling_size_MHz": 1.03, "highest_NQR_line_MHz": 0.305}, "O12": {"Vzz_1e21_V_per_m2": 1.18, "asymmetry": 0.67, "isotope": "17O", "quadrupole_coupling_size_MHz": 0.728, "highest_NQR_line_MHz": 0.203}}}, "structure": {"cell": {"a": 5.608, "b": 5.622, "c": 7.898, "alpha": 90.18, "beta": 90.48, "gamma": 90.02}, "sites": [["Sr", "1a", 0, 0, 0], ["La", "1a", 0.4329, 0.5018, 0.5006], ["La", "1a", 0.5039, 0.5147, 0.0009], ["La", "1a", 0.9306, 0.0129, 0.4998], ["Ti", "1a", 0.4671, 0.0056, 0.2491], ["Ti", "1a", 0.4674, 0.006, 0.7519], ["Ti", "1a", 0.9681, 0.5077, 0.2485], ["Ti", "1a", 0.9684, 0.5078, 0.7529], ["O", "1a", 0.1733, 0.2248, 0.2917], ["O", "1a", 0.1812, 0.2342, 0.704], ["O", "1a", 0.2519, 0.7126, 0.7866], ["O", "1a", 0.2677, 0.7164, 0.216], ["O", "1a", 0.4649, 0.0842, 0.9939], ["O", "1a", 0.4749, 0.9333, 0.5054], ["O", "1a", 0.674, 0.2901, 0.2894], ["O", "1a", 0.6921, 0.2926, 0.7051], ["O", "1a", 0.751, 0.7743, 0.7833], ["O", "1a", 0.7588, 0.784, 0.2187], ["O", "1a", 0.9558, 0.4417, 0.9918], ["O", "1a", 0.9833, 0.5854, 0.5059]], "relaxed_in": "r²SCAN+U (U = 1.4 eV on Ti)", "starting_structure": "a guess, made by putting other elements into another crystal's structure, and relaxing or resizing it with learned potentials"}, "ground_state": {"method": "r²SCAN+U", "program": "dft", "energy_above_hull_meV_per_atom": 0, "magnetic_order": "antiferromagnetic", "kind_of_order_is_decided_in_this_method": false}, "notes_on_the_results": {"notes": ["Where the asymmetry is near 1, Vzz's sign and axis say little.", "The remaining notes are on the crystal's structure and ground state.", "The crystal's relaxation began in space group P2 with 20 atoms in the primitive cell, and didn't keep that symmetry.", "Against the structure on which the magnetic orders were first compared, the lowest one's relaxation shifts atoms by up to 0.29 Å.", "The electrons with a U may settle in several states, and this is the lowest that a search found in this cell."]}, "run_times": {"this_property": ["r²SCAN+U single point with electric field gradients (40 atoms, 96 k-points, spin-polarised): 3.4 min on 16 vCPUs (AMD EPYC)."]}}